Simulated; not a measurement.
{"formula": "NbRuZn4", "space_group": "F-43m", "property": "plasma frequency and Fermi velocity", "method": {"name": "r²SCAN", "program": "The DFT code and BoltzTraP2 26.3.1", "known_error": "In our tests on 28 metals, its plasma frequencies missed the measured ones by 13% in the median and were mostly too high, most of all in the magnets Fe and FeSn, at 1.7 and 2.6 times the measured."}, "notes": ["BoltzTraP2 interpolated the bands from 560 irreducible k-points. The sums over the Fermi surface are at 300 K, without spin–orbit coupling. The plasma frequency is Drude's, unscreened. All electrons are taken to have one mean free path λ, which isn't calculated. Correlations that make electrons heavier are left out."], "values": {"plasma_frequency_eV": 2.8, "rms_fermi_velocity_1e5_m_per_s": 2.97, "resistivity_times_mean_free_path_1e-16_ohm_m2": 18.9}, "structure": {"cell": {"a": 6.916}, "sites": [["Nb", "4a", 0, 0, 0], ["Ru", "4c", 0.25, 0.25, 0.25], ["Zn", "16e", 0.6249, 0.6249, 0.6249]], "relaxed_in": "r²SCAN", "starting_structure": "a calculated one from the Alexandria database"}, "ground_state": {"method": "r²SCAN", "program": "dft", "energy_above_hull_meV_per_atom": 72, "magnetic_order": "none"}, "notes_on_the_results": {"notes": ["On their own k-mesh, these sums have 0.47 states per eV and atom at the Fermi level."]}, "run_times": {"this_property": ["r²SCAN single point with band energies, 6 runs (6 atoms, 8×8×8 k-mesh): from 9 s (bands at 45 k-points) to 44 s (bands at 320 k-points) on 4 vCPUs, summing to 2.4 min.", "r²SCAN single point with band energies (6 atoms, 8×8×8 k-mesh, bands at 560 k-points): 14 s on 16 vCPUs (Intel Xeon).", "BoltzTraP2, band interpolation and Boltzmann transport, 4 runs (6 atoms, 4 bands): from 3 s (45 irreducible k-points) to 11 s (560 irreducible k-points) on 4 vCPUs (AMD EPYC), summing to 23 s.", "Together these used 15 vCPU-minutes."]}}